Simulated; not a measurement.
{"formula": "ScNiSn", "space_group": "Pnma", "property": "phonon spectrum", "method": {"name": "harmonic phonons by finite displacements in r²SCAN", "program": "The DFT code for the forces and phonopy 4.13 for the interpolation, with our own scripts for the force constants and sums", "known_error": "In our tests on crystals that r²SCAN makes metals without moments, the entropy at 298 K was typically 2% from the measured one and at worst 13% too low (13 crystals), the highest optical frequency at Γ, without any longitudinal shift, typically 4% and at worst 14% (14), and the zone's boundary wasn't tested."}, "notes": ["The force constants are from frozen waves at 10 distinct wavevectors, on a superlattice that is at least 14 Å across.", "The electrons are smeared by 0.15 eV, which weakens any anomaly that comes from the Fermi surface.", "The sums over the modes are given whether or not the crystal survives to each temperature, and leave out anharmonicity, thermal expansion and the electrons' part.", "The k-points can move a metal's low modes far: in our tests a denser mesh raised one by half in one metal, and made a large imaginary one real in another.", "An instability that the Fermi surface causes between the calculated wavevectors could be missed, as could a weak one to a uniform strain.", "The Debye temperature is that of a Debye spectrum with the same mean frequency, and can lie far from the usual one, which rests on the sound waves.", "The dispersion's lines are in the reciprocal axes of the conventional cell, and run from Γ up to the wave that doubles the primitive cell. A point with * is interpolated, which is least sure for the lowest branches, and can make a real mode imaginary.", "Wavevectors q are in the reciprocal axes of the conventional cell.", "The values leave out spin–orbit coupling."], "values": {"has_imaginary_modes": false, "highest_frequency_cm-1": 257, "optical_frequencies_at_gamma_cm-1": [57, 58, 88, 90, 93, 95, 102, 106, 121, 124, 131, 153, 160, 162, 176, 179, 183, 184, 186, 192, 193, 196, 203, 206, 207, 230, 231, 236, 238, 238, 239, 243, 250], "frequencies_at_zone_boundary_cm-1": {"q = (0, 0, 1/2)": [45, 45, 53, 53, 91, 91, 94, 94, 97, 97, 115, 115, 129, 129, 141, 141, 172, 172, 179, 179, 184, 184, 191, 191, 195, 195, 214, 214, 224, 224, 236, 236, 246, 246, 247, 247], "q = (0, 1/2, 1/2)": [54, 54, 55, 55, 81, 81, 89, 89, 113, 113, 132, 132, 143, 143, 154, 154, 164, 164, 178, 178, 183, 183, 189, 189, 201, 201, 211, 211, 214, 214, 230, 230, 238, 238, 252, 252], "q = (1/2, 0, 1/2)": [57, 57, 68, 68, 68, 68, 75, 75, 116, 116, 117, 117, 139, 139, 142, 142, 179, 179, 180, 180, 182, 182, 191, 191, 201, 201, 210, 210, 230, 230, 232, 232, 239, 239, 244, 244], "q = (0, 1/2, 0)": [57, 57, 64, 64, 88, 88, 97, 97, 116, 116, 124, 124, 136, 136, 149, 149, 166, 166, 184, 184, 186, 186, 187, 187, 194, 194, 211, 211, 213, 213, 232, 232, 242, 242, 253, 253], "q = (1/2, 0, 0)": [58, 58, 61, 61, 72, 72, 75, 75, 90, 90, 121, 121, 142, 142, 150, 150, 176, 176, 183, 183, 188, 188, 200, 200, 205, 205, 212, 212, 220, 220, 231, 231, 239, 239, 245, 245], "q = (1/2, 1/2, 0)": [68, 68, 68, 68, 89, 89, 89, 89, 120, 120, 120, 120, 145, 145, 145, 145, 180, 180, 180, 180, 192, 192, 192, 192, 200, 200, 200, 200, 228, 228, 228, 228, 240, 240, 240, 240], "q = (1/2, 1/2, 1/2)": [71, 71, 71, 71, 75, 75, 75, 75, 124, 124, 124, 124, 142, 142, 142, 142, 172, 172, 172, 172, 196, 196, 196, 196, 208, 208, 208, 208, 223, 223, 223, 223, 239, 239, 239, 239]}, "dispersion_cm-1": {"(ζ, 0, 0)": {"ζ = 0": [0, 0, 0, 57, 58, 88, 90, 93, 95, 102, 106, 121, 124, 131, 153, 159, 162, 177, 179, 183, 184, 186, 192, 193, 196, 203, 206, 207, 230, 231, 235, 238, 238, 239, 243, 250], "ζ = 1/4*": [32, 33, 52, 55, 62, 81, 82, 90, 92, 98, 117, 117, 135, 138, 150, 155, 169, 180, 181, 185, 186, 186, 191, 196, 202, 204, 206, 207, 228, 231, 232, 234, 236, 240, 242, 249], "ζ = 1/2": [58, 58, 61, 61, 72, 72, 75, 75, 90, 90, 121, 121, 142, 142, 150, 150, 176, 176, 183, 183, 188, 188, 200, 200, 205, 205, 212, 212, 220, 220, 231, 231, 239, 239, 245, 245]}, "(0, ζ, 0)": {"ζ = 0": [0, 0, 0, 57, 58, 88, 90, 93, 95, 102, 106, 121, 124, 131, 153, 159, 162, 177, 179, 183, 184, 186, 192, 193, 196, 203, 206, 207, 230, 231, 235, 238, 238, 239, 243, 250], "ζ = 1/4*": [46, 48, 57, 79, 82, 83, 90, 100, 105, 109, 110, 131, 132, 135, 135, 146, 158, 172, 177, 182, 182, 187, 195, 195, 195, 200, 212, 212, 218, 221, 230, 232, 238, 244, 249, 256], "ζ = 1/2": [57, 57, 64, 64, 88, 88, 97, 97, 116, 116, 124, 124, 136, 136, 149, 149, 166, 166, 184, 184, 186, 186, 187, 187, 194, 194, 211, 211, 213, 213, 232, 232, 242, 242, 253, 253]}, "(0, 0, ζ)": {"ζ = 0": [0, 0, 0, 57, 58, 88, 90, 93, 95, 102, 106, 121, 124, 131, 153, 159, 162, 177, 179, 183, 184, 186, 192, 193, 196, 203, 206, 207, 230, 231, 235, 238, 238, 239, 243, 250], "ζ = 1/4*": [25, 30, 54, 55, 61, 89, 91, 95, 97, 99, 105, 125, 125, 135, 144, 153, 165, 177, 178, 182, 183, 184, 188, 192, 192, 203, 210, 213, 222, 230, 235, 237, 242, 244, 244, 249], "ζ = 1/2": [45, 45, 53, 53, 91, 91, 94, 94, 97, 97, 115, 115, 129, 129, 141, 141, 172, 172, 179, 179, 184, 184, 191, 191, 195, 195, 214, 214, 224, 224, 236, 236, 246, 246, 247, 247]}}, "density_of_states": {"bin_width_cm-1": 20, "percent_of_modes": [0, 1, 5, 9, 9, 6, 8, 7, 8, 18, 9, 12, 8]}, "mean_frequency_cm-1": 160, "mean_frequency_by_element_cm-1": {"Sc": 179, "Ni": 162, "Sn": 139}, "debye_temperature_of_the_mean_frequency_K": 307, "widest_gap_cm-1": 0, "zero_point_energy_meV_per_atom": 29.8, "vibrational_free_energy_meV_per_atom": {"50 K": 29, "100 K": 25, "200 K": 6, "298 K": -25, "600 K": -162, "1000 K": -403}, "vibrational_entropy_J_per_K_mol_atoms": {"50 K": 3.6, "100 K": 11.7, "200 K": 25.3, "298 K": 34.4, "600 K": 51.3, "1000 K": 64.0}, "isochoric_heat_capacity_J_per_K_mol_atoms": {"50 K": 7.3, "100 K": 16.2, "200 K": 22.1, "298 K": 23.6, "600 K": 24.6, "1000 K": 24.8}, "isochoric_specific_heat_at_298_K_J_per_g_K": 0.318, "mean_on_site_force_constant_N_per_m": {"Sc": 91, "Ni": 103, "Sn": 167}, "rms_displacement_along_one_axis_at_298_K_Å": {"Sc": 0.093, "Ni": 0.097, "Sn": 0.086}, "rms_displacement_along_one_axis_at_0_K_Å": {"Sc": 0.049, "Ni": 0.047, "Sn": 0.037}, "rms_displacement_by_axis_at_298_K_Å": {"Sc": {"a": 0.084, "b": 0.098, "c": 0.096}, "Ni": {"a": 0.114, "b": 0.087, "c": 0.087}, "Sn": {"a": 0.097, "b": 0.077, "c": 0.081}}}, "structure": {"cell": {"a": 6.672, "b": 4.348, "c": 7.44}, "sites": [["Sc", "4c", 0.0118, 0.25, 0.2091], ["Ni", "4c", 0.2968, 0.25, 0.9187], ["Sn", "4c", 0.1991, 0.25, 0.589]], "relaxed_in": "r²SCAN", "starting_structure": "a measured one from the Crystallography Open Database"}, "ground_state": {"method": "r²SCAN", "program": "dft", "energy_above_hull_meV_per_atom": 0, "magnetic_order": "none"}, "notes_on_the_results": {"notes": ["The zone's boundary is listed only where a wave doubles the cell. The softest mode there has 54% of its kinetic energy on Sn, 26% on Ni and 19% on Sc, and moves the atoms mostly along b.", "The spectrum has no gap wider than 6 cm⁻¹."]}, "run_times": {"this_property": ["r²SCAN single point, 69 runs: from 22 s (12 atoms, 512 k-points) to 9.4 min (48 atoms, 128 k-points) on 16 vCPUs, summing to 3.7 h.", "phonopy, phonon spectrum and thermal properties from given force constants (12 atoms): 2 s on 4 vCPUs (AMD EPYC).", "phonopy, phonon density of states from given force constants (12 atoms): 2 s on 4 vCPUs (AMD EPYC).", "phonopy, phonon dispersion from given force constants (12 atoms): 2 s on 4 vCPUs (AMD EPYC).", "Together these used 59 vCPU-hours."]}}